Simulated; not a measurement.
{"formula": "LaYTeO6", "space_group": "P-31c", "property": "infrared spectrum", "method": {"name": "r²SCAN, from the harmonic vibrations at Γ and the Born charges", "program": "dft", "known_error": "In our tests of r²SCAN on 200 measured infrared and Raman lines of 41 crystals, half of the frequencies were within 1.6% and nine in ten within 7%, soft ones worst, but no intensity was compared with a measurement."}, "notes": ["By symmetry, the optical modes are 3A1g + 8Eg, seen in Raman spectra alone; 5A2u + 9Eu, seen in infrared spectra alone; and 4A1u + 5A2g, seen in neither.", "Only a few kinds of bond are examined in naming a mode's motion, so it may also stretch others.", "The lines are at their harmonic, transverse frequencies. Stability away from Γ wasn't calculated. Intensities are areas, averaged over directions and for a mole of the formula as it's written. A relative one has the largest as 100, and is null where symmetry forbids the line. Brackets give the direction of the field that is absorbed. Only the main shares of the kinetic energy are given.", "The values leave out spin–orbit coupling.", "The remaining notes are on the crystal's structure and ground state.", "The gap in r²SCAN is typically 20 to 30% too narrow, by our tests."], "values": {"infrared_active_lines": 14, "strongest_line_cm-1": 393, "its_intensity_km_per_mol": 1601, "total_intensity_km_per_mol": 7505, "highest_polar_longitudinal_frequency_cm-1": 709, "lines": [{"frequency_cm-1": 52, "symmetry": "A2u (∥ c)", "relative_intensity": 8, "raman_active": false, "kinetic_energy": "O 45%, Te 20%, Y 19%"}, {"frequency_cm-1": 90, "symmetry": "Eg", "relative_intensity": null, "raman_active": true, "kinetic_energy": "Te 39%, Y 31%, O 29%", "motion": "shifts TeO₆ groups"}, {"frequency_cm-1": 99, "symmetry": "A2g", "relative_intensity": null, "raman_active": false, "kinetic_energy": "Y 90%"}, {"frequency_cm-1": 104, "symmetry": "Eu (⊥ c)", "relative_intensity": 0, "raman_active": false, "kinetic_energy": "La 98%"}, {"frequency_cm-1": 115, "symmetry": "A2g", "relative_intensity": null, "raman_active": false, "kinetic_energy": "Te 60%, O 39%", "motion": "shifts TeO₆ groups"}, {"frequency_cm-1": 129, "symmetry": "Eu (⊥ c)", "relative_intensity": 29, "raman_active": false, "kinetic_energy": "La 66%, O 17%"}, {"frequency_cm-1": 137, "symmetry": "A2u (∥ c)", "relative_intensity": 6, "raman_active": false, "kinetic_energy": "Y 50%, La 42%"}, {"frequency_cm-1": 166, "symmetry": "A1u", "relative_intensity": null, "raman_active": false, "kinetic_energy": "La 98%"}, {"frequency_cm-1": 167, "symmetry": "Eu (⊥ c)", "relative_intensity": 0, "raman_active": false, "kinetic_energy": "O 86%", "motion": "turns TeO₆ groups"}, {"frequency_cm-1": 204, "symmetry": "Eg", "relative_intensity": null, "raman_active": true, "kinetic_energy": "O 79%, Y 16%"}, {"frequency_cm-1": 233, "symmetry": "A2u (∥ c)", "relative_intensity": 11, "raman_active": false, "kinetic_energy": "O 65%, Te 21%", "motion": "turns TeO₆ groups"}, {"frequency_cm-1": 259, "symmetry": "Eu (⊥ c)", "relative_intensity": 54, "raman_active": false, "kinetic_energy": "Y 59%, O 29%"}, {"frequency_cm-1": 270, "symmetry": "Eg", "relative_intensity": null, "raman_active": true, "kinetic_energy": "Y 50%, O 39%"}, {"frequency_cm-1": 275, "symmetry": "A2g", "relative_intensity": null, "raman_active": false, "kinetic_energy": "O 78%, Te 22%", "motion": "turns TeO₆ groups"}, {"frequency_cm-1": 314, "symmetry": "A1u", "relative_intensity": null, "raman_active": false, "kinetic_energy": "O 100%", "motion": "bends TeO₆ groups"}, {"frequency_cm-1": 329, "symmetry": "Eu (⊥ c)", "relative_intensity": 8, "raman_active": false, "kinetic_energy": "O 78%, Te 19%", "motion": "bends TeO₆ groups"}, {"frequency_cm-1": 338, "symmetry": "Eg", "relative_intensity": null, "raman_active": true, "kinetic_energy": "O 81%, Te 19%", "motion": "bends TeO₆ groups"}, {"frequency_cm-1": 351, "symmetry": "A1g", "relative_intensity": null, "raman_active": true, "kinetic_energy": "O 100%", "motion": "bends TeO₆ groups"}, {"frequency_cm-1": 393, "symmetry": "Eu (⊥ c)", "relative_intensity": 100, "raman_active": false, "kinetic_energy": "O 82%, Te 18%", "motion": "bends TeO₆ groups"}, {"frequency_cm-1": 403, "symmetry": "Eg", "relative_intensity": null, "raman_active": true, "kinetic_energy": "O 86%", "motion": "bends TeO₆ groups"}, {"frequency_cm-1": 426, "symmetry": "A2u (∥ c)", "relative_intensity": 63, "raman_active": false, "kinetic_energy": "O 71%, Te 21%", "motion": "bends TeO₆ groups"}, {"frequency_cm-1": 460, "symmetry": "Eu (⊥ c)", "relative_intensity": 63, "raman_active": false, "kinetic_energy": "O 94%", "motion": "bends TeO₆ groups"}, {"frequency_cm-1": 464, "symmetry": "Eg", "relative_intensity": null, "raman_active": true, "kinetic_energy": "O 94%", "motion": "bends TeO₆ groups"}, {"frequency_cm-1": 488, "symmetry": "A2g", "relative_intensity": null, "raman_active": false, "kinetic_energy": "O 91%", "motion": "bends TeO₆ groups"}, {"frequency_cm-1": 533, "symmetry": "Eu (⊥ c)", "relative_intensity": 10, "raman_active": false, "kinetic_energy": "O 99%", "motion": "stretches Te–O antisymmetrically"}, {"frequency_cm-1": 540, "symmetry": "A1g", "relative_intensity": null, "raman_active": true, "kinetic_energy": "O 100%", "motion": "bends TeO₆ groups"}, {"frequency_cm-1": 546, "symmetry": "A1u", "relative_intensity": null, "raman_active": false, "kinetic_energy": "O 99%", "motion": "bends TeO₆ groups"}, {"frequency_cm-1": 552, "symmetry": "Eg", "relative_intensity": null, "raman_active": true, "kinetic_energy": "O 99%", "motion": "stretches Te–O antisymmetrically"}, {"frequency_cm-1": 576, "symmetry": "A2u (∥ c)", "relative_intensity": 45, "raman_active": false, "kinetic_energy": "O 91%", "motion": "stretches Te–O antisymmetrically"}, {"frequency_cm-1": 600, "symmetry": "Eu (⊥ c)", "relative_intensity": 71, "raman_active": false, "kinetic_energy": "O 92%", "motion": "stretches Te–O antisymmetrically"}, {"frequency_cm-1": 610, "symmetry": "Eg", "relative_intensity": null, "raman_active": true, "kinetic_energy": "O 92%", "motion": "stretches Te–O antisymmetrically"}, {"frequency_cm-1": 690, "symmetry": "A1u", "relative_intensity": null, "raman_active": false, "kinetic_energy": "O 99%", "motion": "stretches Te–O symmetrically"}, {"frequency_cm-1": 693, "symmetry": "A1g", "relative_intensity": null, "raman_active": true, "kinetic_energy": "O 100%", "motion": "stretches Te–O symmetrically"}, {"frequency_cm-1": 695, "symmetry": "A2g", "relative_intensity": null, "raman_active": false, "kinetic_energy": "O 84%", "motion": "stretches Te–O antisymmetrically"}]}, "structure": {"cell": {"a": 5.582, "c": 9.959}, "sites": [["La", "2b", 0, 0, 0], ["Y", "2c", "1/3", "2/3", 0.25], ["Te", "2d", "2/3", "1/3", 0.25], ["O", "12i", 0.0439, 0.3835, 0.6406]], "relaxed_in": "r²SCAN", "starting_structure": "a calculated one from the Alexandria database"}, "ground_state": {"method": "r²SCAN", "program": "dft", "energy_above_hull_meV_per_atom": 81, "magnetic_order": "none"}, "notes_on_the_results": {"notes": ["The Born charges, as means over directions and each element's atoms, are 4.44 for La, 3.69 for Y, 5.18 for Te and −2.22 for O. A line's dipole needn't follow from the mean Born charges, since their principal values run from 2.68 to 4.19 for Y and from −3.06 to −1.25 for O."]}, "run_times": {"this_property": ["r²SCAN DFPT Γ-point phonons, permittivity and Born charges with their ground state (18 atoms, 48 k-points, further k-points of its own for the field's response): 58 s on 16 vCPUs (Intel Xeon)."]}}